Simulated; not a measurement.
{"formula": "MnGa2O4", "space_group": "Fd-3m", "property": "surface energy and band edges", "of": {"face": "(1 1 1)", "termination": "half a plane of Ga, with Mn at 0.61 Å beneath it as cut"}, "method": {"name": "r²SCAN+U (U = 1.7 eV on Mn) on a slab, with HSE06 for the band edges that are marked so", "program": "dft"}, "notes": ["The cut leaves half of one plane on each side, and a face that ends in a whole plane can have very different values.", "The cut breaks 9.7 Ga–O (2.00 Å) and 6.5 Mn–O (2.04 Å) bonds per nm², for the two new faces together.", "With a U, the d or f electrons at a face may have several states, and no other was sought.", "The slab is bare and stoichiometric. A learned potential (PET-OMat) chose its cut and starting positions, from which r²SCAN+U relaxed it, with its middle held.", "The remaining notes are on the crystal's structure and ground state.", "In our tests on oxides of divalent Mn or Ni, the gap in r²SCAN with a U was mostly too narrow, by up to 1.8 eV.", "r²SCAN+U can choose the wrong magnetic order, or give one to a crystal that really has none."], "caution": "Some of these results are doubtful; see the notes after them.", "values": {"surface_energy_J_per_m2": null, "ionisation_energy_eV": null, "electron_affinity_eV": null}, "structure": {"origin_choice": 2, "cell": {"a": 8.454}, "sites": [["Mn", "8a", 0.125, 0.125, 0.125], ["Ga", "16d", 0.5, 0.5, 0.5], ["O", "32e", 0.2642, 0.2642, 0.2642]], "relaxed_in": "r²SCAN+U (U = 1.7 eV on Mn)", "starting_structure": "a calculated one from the Open Quantum Materials Database", "slab": {"atoms": 140, "thickness_A": 24.4, "surface_cell": {"a": 5.98, "b": 10.35, "gamma": 90.0}}}, "ground_state": {"method": "r²SCAN+U", "program": "dft", "energy_above_hull_meV_per_atom": 0, "magnetic_order": "antiferromagnetic"}, "notes_on_the_results": {"notes": ["The slab, or the cell that it's set against, may not have kept the crystal's state of spins and orbitals, since the slab has under a quarter of that cell's gap. So its figures are unreliable, and none is given as a value."], "on_the_method": {"known_error": "None applies, since it gives no value."}}, "run_times": {"this_property": ["The learned potential PET-OMat, first guess at the structure, which DFT may not use (14 atoms): 10 s on 4 vCPUs (AMD EPYC).", "The learned potential PET-OMat, screening and relaxations of candidate slabs, 4 runs (at most 96 atoms): from 69 s (1 face) to 5.7 min (7 faces) on 16 vCPUs, summing to 11 min.", "r²SCAN+U relaxation in a fixed cell, 6 runs (spin-polarised, cell with vacuum): from 44 s (56 atoms, 6 k-points, 5 steps) to 7.9 min (140 atoms, 12 k-points, 6 steps) on 16 vCPUs (AMD EPYC), summing to 18 min.", "r²SCAN+U single point, 21 runs (spin-polarised): from 27 s (56 atoms, 6 k-points, cell with vacuum) to 26 min (84 atoms, 70 k-points, cell with vacuum) on 16 vCPUs (AMD EPYC), summing to 91 min.", "r²SCAN+U single point, 5 runs (spin-polarised): from 22 s (14 atoms, 80 k-points) to 58 s (14 atoms, 240 k-points) on 4 vCPUs (AMD EPYC), summing to 2.8 min.", "r²SCAN+U single point with band energies, 3 runs (spin-polarised, cell with vacuum): from 3.9 min (84 atoms, 20 k-points, bands at 22 k-points) to 11 min (140 atoms, 15 k-points, bands at 18 k-points) on 16 vCPUs (AMD EPYC), summing to 21 min.", "r²SCAN+U single point with band energies (14 atoms, 4×4×4 k-mesh, bands at 1 k-point, spin-polarised): 11 s on 4 vCPUs (AMD EPYC).", "HSE06 single point with band energies (14 atoms, 4×4×4 k-mesh, bands at 1 k-point, spin-polarised): 34 s on 16 vCPUs (AMD EPYC).", "HSE06 single point, 3 runs (spin-polarised, cell with vacuum): from 3.4 min (56 atoms, 6 k-points) to 12 min (84 atoms, 6 k-points) on 16 vCPUs (AMD EPYC), summing to 19 min.", "Together these used 43 vCPU-hours.", "These runs were for 7 cuts of its faces together."]}}